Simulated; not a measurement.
{"formula": "Na4UO5", "space_group": "I4/m", "property": "relaxed structure and formation energy", "method": {"name": "r²SCAN", "program": "dft", "known_error": "On compounds of Pa to Cm in our tests, with or without rVV10, it missed over 50 measured formation enthalpies by 0.07 to 0.08 eV per atom and 147 volumes by 2.2% on average."}, "notes": ["A learned potential took the relaxation's first steps, and DFT finished it. No distortion of lower symmetry was looked for, except any that an order of spins or orbitals brings, so the crystal may be unstable against one.", "The values with spin–orbit coupling rest on a further run, with no atom moved. All the others leave it out. With Pa to Cm we haven't tested the coupling's effect on the formation energy against measurement, and it can differ much between functionals and between programs.", "The hull is built from a list of measured and predicted phases of these elements, in the same method. Most of those were relaxed by a learned potential and then loosely by DFT, which in a few left the potential's cell as it was.", "In our tests the cohesive energies of Th to Cm missed by up to 1 eV per atom.", "A label such as O1 counts that element's sites, in the structure's order.", "The formation energy is relative to bcc Na, α-U and O₂ molecules.", "Uranium has no stable isotope, so this crystal is radioactive.", "Where empty 5f levels set the gap, that in r²SCAN can be far narrower than a hybrid functional's, and we haven't tested it against measurement.", "With spin–orbit coupling a gap in r²SCAN is usually too narrow, so it needn't be nearer the real one than the gap without."], "values": {"formation_energy_eV_per_atom": -2.529, "energy_above_hull_meV_per_atom": 0, "cohesive_energy_eV_per_atom": 4.93, "band_gap_eV": 2.4, "gap_is_direct": false, "least_direct_gap_eV": 2.45, "density_g_per_cm3": 5.24, "volume_Å3_per_atom": 12.98, "magnetic_order": "none", "formation_energy_with_spin_orbit_eV_per_atom": -2.552, "band_gap_with_spin_orbit_eV": 2.08, "least_direct_gap_with_spin_orbit_eV": 2.15, "dimensions_of_bonding": 3, "is_polar": false, "nearest_neighbours_Å": {"U–O": 2.02, "Na–O": 2.33}, "neighbours": {"Na": "6 O at 2.33 to 2.67 Å [NaO₆ octahedron, uneven bonds, angles 73 to 99°]", "U": "6 O (4 at 2.02 and 2 at 2.32 Å) [UO₆ octahedron, uneven bonds]", "O1": "2 U at 2.32 Å and 4 Na at 2.39 Å", "O2": "1 U at 2.02 Å and 5 Na at 2.33 to 2.67 Å"}, "shortest_distances_of_other_pairs_Å": {"Na–Na": 3.26, "Na–U": 3.33}, "lowest_mixture_of_other_formulas": [{"formula": "Na6UO6", "space_group": "R-3", "share_of_atoms": 0.65, "formation_energy_eV_per_atom": -2.275, "structure_is_by_analogy": true}, {"formula": "Na2UO4", "space_group": "Pbam", "share_of_atoms": 0.35, "formation_energy_eV_per_atom": -2.816, "structure_is_from": "the Materials Project"}], "energy_above_that_mixture_meV_per_atom": -64}, "measured": ["The measured enthalpy of formation is −2.547 eV per atom, at 298 K, taken here to be of the form with space group I4/m (quoted by Smith et al., Journal of Chemical Thermodynamics, 2015).", "A measured enthalpy of formation is usually for about 298 K, and from the elements in their standard states. It includes zero-point motion and the heat that the compound and its elements take up from 0 K, which a calculated formation energy leaves out.", "Measured: formation enthalpy -2456.6 kJ/mol (298.15 K, weighted average, selected value, solution calorimetry).", "Measured: formation enthalpy -2457 kJ/mol (298.15 K, assessed value quoted from a thermodynamic review).", "Measured: formation enthalpy -2457 kJ/mol (298.15 K, solution calorimetry)."], "structure": {"cell": {"a": 7.487, "c": 4.633}, "sites": [["Na", "8h", 0.1953, 0.4045, 0], ["U", "2a", 0, 0, 0], ["O", "2b", 0, 0, 0.5], ["O", "8h", 0.0795, 0.7418, 0]], "relaxed_in": "r²SCAN", "before_relaxation": {"source": "a calculated one from the Materials Project", "space_group": "I4/m", "cell": {"a": 7.463, "c": 4.622}, "sites": [["Na", "8h", 0.1948, 0.4046, 0], ["U", "2a", 0, 0, 0], ["O", "2b", 0, 0, 0.5], ["O", "8h", 0.0803, 0.7412, 0]]}}, "notes_on_the_results": {"notes": ["Through its 6 O, Na shares edges with 9 Na and 3 U, and corners with 5 Na (Na–O–Na 162 to 180°) and 1 U. Through its 6 O, U shares edges with 12 Na, and corners with 4 Na and 2 U (U–O–U 180°).", "An estimate puts this formula's other structure higher. It rests on a stored DFT result in the DFT code's r²SCAN. The nearest is in space group P-1, and is estimated to lie about 15 meV per atom higher.", "The relaxed crystal is itself among the listed phases, one from the Materials Project, and the Materials Project or the COD lists a sample in its space group.", "No moments survive from a start with parallel spins.", "The band gap is indirect, from the zone-boundary point k = (0.5, 0.5, 0) to the zone-boundary point k = (0.5, 0, 0.5). The least direct gap lies at the zone-boundary point k = (0.5, 0.5, 0). Here k is in the reciprocal axes of the conventional cell."]}, "run_times": {"relaxation_and_ground_state": ["r²SCAN single point, 3 runs (10 atoms): from 3 s (45 k-points) to 12 s (81 k-points, spin-polarised) on 4 vCPUs (AMD EPYC), summing to 23 s.", "r²SCAN relaxation (10 atoms, 81 k-points, 7 steps): 19 s on 4 vCPUs (Intel Xeon).", "r²SCAN single point with band energies, 2 runs (10 atoms, 81 k-points): 4 s (bands at 27 k-points) and 8 s (bands at 61 k-points) on 4 vCPUs (AMD EPYC).", "r²SCAN+SOC single point with band energies (10 atoms, 45 k-points, bands at 10 k-points): 17 s on 4 vCPUs (AMD EPYC).", "r²SCAN+SOC single point with band energies (10 atoms, 45 k-points, with a search for the band edges over many further k-points): 42 s on 16 vCPUs (AMD EPYC).", "Together these used 16 vCPU-minutes."]}}